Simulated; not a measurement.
{"formula": "Hf3Bi", "space_group": "Cmcm", "property": "orbital make-up of the electronic states", "method": {"name": "r²SCAN, with Löwdin's projections of the states", "program": "our DFT code", "known_error": "In our tests on 61 crystals, our DFT code and VASP agreed within 0.05 eV on a centre and 1 point on a share nine times in ten, but another choice of orbitals often changes a share by 10 to 60% of itself, and typically moves a centre by 0.1 eV, or by 0.3 for an early metal's d and 0.7 for a metal's p."}, "notes": ["Our DFT code projects the states on free atoms' orbitals, made orthogonal by Löwdin's method, and our own script averages over energy, so counts and shares are approximate.", "A shell's centre is the mean energy of the middle 80% of its filled states, over all its element's atoms, and its marks are the means around their 10% and 90% points. Its count includes its share of the bonds, so a formally empty shell has one too.", "Energies are from the Fermi level, and states are counted down to −17 eV. A shell may have gaps between its marks, so its centre is a mean and needn't be a level. Weight in a distant band can pull a mark far out, and the centre too.", "Densities of states are of both spins, and are converged to about 5%, except beside narrow peaks and in dips. Those at the Fermi level are averaged over about 0.1 eV, so beside a steep edge they take in its tail.", "The rest of the states lies in shells that aren't named, such as most elements' outer s, or in no orbital, as between the atoms. Most metals' empty p shells aren't projected on, so their neighbours' counts and shares take in part of that weight.", "These states are calculated without spin–orbit coupling, which would split Bi 6p and Hf 5d."], "values": {"filled_shells": {"Hf 5d": {"electrons_per_atom": 3.1, "centre_eV": -1.66, "lower_mark_eV": -4.5, "upper_mark_eV": -0.3}, "Bi 6s": {"electrons_per_atom": 1.6, "centre_eV": -11.81, "lower_mark_eV": -12.6, "upper_mark_eV": -8.4}, "Bi 6p": {"electrons_per_atom": 3.5, "centre_eV": -3.64, "lower_mark_eV": -5.6, "upper_mark_eV": -1.3}}, "states_at_the_fermi_level_per_eV_per_atom": 0.84, "mean_states_per_eV_per_atom_in_ranges_from_the_fermi_level": {"−1.5 to 0 eV": 0.96, "−0.3 to 0 eV": 0.8, "0 to 0.3 eV": 0.74, "0 to 1.5 eV": 0.68}, "shares_at_the_fermi_level_percent": {"Hf 5d": 84, "Bi 6p": 5, "Bi 6s": 1, "the rest": 10}, "states_at_the_fermi_level_per_eV_per_atom_of_its_element": {"Hf 5d": 0.95, "Bi 6s": 0.023, "Bi 6p": 0.16}}, "structure": {"cell": {"a": 9.16, "b": 9.818, "c": 4.089}, "sites": [["Hf", "4c", 0, 0.1109, 0.25], ["Hf", "8g", 0.245, 0.3793, 0.25], ["Bi", "4c", 0, 0.6544, 0.25]], "relaxed_in": "r²SCAN", "starting_structure": "a calculated one from the Alexandria database"}, "ground_state": {"method": "r²SCAN", "program": "our DFT code", "energy_above_hull_meV_per_atom": 21, "magnetic_order": "none"}, "notes_on_the_results": {"notes": ["Within 1.5 eV of the Fermi level the density of states, per eV and atom and averaged over about 0.1 eV, is highest (1.38) at −0.90 eV. It stays above half of that from −1.38 to −0.43 eV. Within 1.5 eV of the Fermi level it is lowest (0.32) at +1.00 eV.", "The remaining notes are on the crystal's structure and ground state.", "Another structure of this formula, one built by analogy with a form of Zr₃Bi, in space group I-4, lies 15 meV per atom below the crystal."]}, "run_times": {"this_property": ["Our DFT code, r²SCAN single point with density of states (8 atoms, 324 k-points, 1,600-point k-mesh for the density of states): 64 s on 16 vCPUs (Intel Xeon)."]}}